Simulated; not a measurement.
{"formula": "BaNiAs2", "space_group": "Fmm2", "property": "relaxed structure and formation energy", "method": {"name": "r²SCAN", "program": "dft", "known_error": "On compounds other than oxides and halides in our tests, it missed measured formation enthalpies by 0.06 eV per atom and volumes by 1.6% on average. Its competing phases and elements may have used any of our builds. Put on one zero, their energies agreed within 0.13 meV per atom in nine of ten, but about one magnetic run in fifty ended in another state."}, "notes": ["A learned potential took the relaxation's first steps, and DFT finished it. No distortion of lower symmetry was looked for, except any that an order of spins or orbitals brings, so the crystal may be unstable against one.", "The hull is built from a list of measured and predicted phases of these elements, in the same method. Most of those were relaxed by a learned potential and then loosely by DFT, which in a few left the potential's cell as it was.", "In our tests the cohesive energies of 22 transition metals missed by 0.4 eV per atom on average, and a compound carries its elements' errors in proportion.", "The states at the Fermi level are averaged over about 0.1 eV.", "A label such as As1 counts that element's sites, in the structure's order.", "The formation energy is relative to bcc Ba, ferromagnetic fcc Ni and black As (not its usual form)."], "structure": {"cell": {"a": 5.953, "b": 22.293, "c": 5.715}, "sites": [["Ba", "8c", 0, 0.1179, 0], ["Ni", "8b", 0.25, 0.25, 0.2487], ["As", "8c", 0, 0.2, 0.4986], ["As", "8d", 0.2075, 0, 0.2846]], "relaxed_in": "r²SCAN", "before_relaxation": {"source": "a calculated one from the Alexandria database", "space_group": "Fmm2", "cell": {"a": 5.981, "b": 22.358, "c": 5.791}, "sites": [["Ba", "8c", 0, 0.1184, 0], ["Ni", "8b", 0.25, 0.25, 0.2491], ["As", "8c", 0, 0.1992, 0.4989], ["As", "8d", 0.2088, 0, 0.283]]}}, "values": {"formation_energy_eV_per_atom": -0.785, "energy_above_hull_meV_per_atom": 54, "cohesive_energy_eV_per_atom": 3.89, "band_gap_eV": 0.0, "states_at_fermi_level_per_eV_per_atom": 0.5, "unenhanced_sommerfeld_coefficient_mJ_per_K2_per_mol_of_atoms": 1.19, "density_g_per_cm3": 6.06, "volume_Å3_per_atom": 23.7, "magnetic_order": "none", "dimensions_of_bonding": 3, "is_polar": true, "nearest_neighbours_Å": {"Ni–As": 2.35, "As–As": 2.47, "Ba–As": 3.33}, "neighbours": {"Ba": "8 As at 3.33 to 3.49 Å [1 more As at 4.06 Å]", "Ni": "4 As at 2.35 Å and 2 Ni at 2.86 Å [NiAs₄ tetrahedron, angles 101 to 123°]", "As1": "4 Ni at 2.35 Å and 4 Ba (1 at 3.39, 1 at 3.40 and 2 at 3.49 Å)", "As2": "3 As (1 at 2.47 and 2 at 2.90 Å) and 4 Ba (2 at 3.33 and 2 at 3.39 Å)"}, "shortest_distances_of_other_pairs_Å": {"Ba–Ni": 3.59}, "lowest_mixture_of_other_formulas": [{"formula": "Ba3As4", "space_group": "Fdd2", "share_of_atoms": 0.529, "formation_energy_eV_per_atom": -1.203, "structure_is_by_analogy": true}, {"formula": "BaNi9As5", "space_group": "P6_3/mmc", "share_of_atoms": 0.349, "formation_energy_eV_per_atom": -0.484, "structure_is_from": "the Materials Project"}, {"formula": "NiAs2", "space_group": "Pnnm", "share_of_atoms": 0.122, "formation_energy_eV_per_atom": -0.28, "structure_is_from": "the Materials Project"}], "energy_above_that_mixture_meV_per_atom": 54}, "notes_on_the_results": {"notes": ["Through its 8 As, Ba shares faces with 5 Ba, edges with 4 Ni, and corners with 8 Ba and 8 Ni. Through its 4 As, Ni shares edges with 4 Ba and 4 Ni, and corners with 8 Ba and 4 Ni (Ni–As–Ni 123°).", "Another structure of this formula, one built by analogy with a form of BaPdAs₂, in space group Cmcm, lies 21 meV per atom below the crystal. That structure has a formation energy of −0.806 eV per atom and 21.7 Å³ per atom, and is listed with 8 atoms in its primitive cell. On its own mesh of k-points, that structure's gap is zero in r²SCAN.", "No lower state came from starting with parallel or opposed spins."]}, "run_times": {"relaxation_and_ground_state": ["The learned potential PET-OMat, first guess at the structure, which DFT may not use (8 atoms): 6 s on 4 vCPUs (Intel Xeon).", "r²SCAN single point, 7 runs (8 atoms): from 8 s (192 k-points, light settings) to 34 s (576 k-points) on 4 vCPUs (AMD EPYC), summing to 2.1 min.", "r²SCAN single point, 5 runs (spin-polarised, light settings): from 9 s (16 atoms, 96 k-points) to 29 s (16 atoms, 100 k-points) on 16 vCPUs (AMD EPYC), summing to 82 s.", "r²SCAN relaxation (8 atoms, 200 k-points, 6 steps): 13 s on 16 vCPUs (AMD EPYC).", "r²SCAN single point with band energies (8 atoms, 256 k-points, bands at 212 k-points): 17 s on 16 vCPUs (AMD EPYC).", "Together these used 39 vCPU-minutes."]}}